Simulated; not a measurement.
{"formula": "ZnAlAsSe", "space_group": "R3m", "property": "point defect", "of": {"defect": "As on Se's site"}, "method": {"name": "HSE06 supercell at one k-point, with the atoms held where r²SCAN left them after a search in PBEsol, and corrected for its size", "program": "VASP 6.6.1, with our DFT code for the band gap and the permittivities, and pydefect 0.10.1 for the correction", "known_error": "This sort of defect wasn't checked systematically, but donors' levels deeper than 0.1 eV were 0.3 eV from measured ones on average, and anion vacancies' 0.5 eV."}, "notes": ["Charges from +1 to −1 were calculated, in a supercell of 48 atoms whose images lie 10.6 Å apart. There, at one mean-value k-point, away from Γ, VASP relaxed seven defect structures with PBEsol, and then, with r²SCAN, the best at each charge that the defect held. A relaxation stops, often at its first step in the second functional, once it is predicted to gain under 4 meV more in the first or 8 meV in the second, and that gain is counted. One that runs out of steps may have up to 50 meV left. The size correction (after Kumagai and Oba) uses a static permittivity of 10.0.", "Only the nearest neighbours are listed, so longer bonds may be left out.", "The remaining notes are on the crystal's structure and ground state.", "The gap in r²SCAN is typically 20 to 30% too narrow, by our tests."], "caution": "Some of these results are doubtful; see the notes after them.", "values": {"host_band_gap_eV": 2.42, "stable_charges": [0, -1], "transition_levels": [{"charges": "0/-1", "above_valence_band_eV": null, "below_conduction_band_eV": null}]}, "structure": {"cell": {"a": 4.011, "c": 19.629}, "sites": [["Zn", "3a", 0, 0, 0], ["Al", "3a", 0, 0, 0.496], ["As", "3a", 0, 0, 0.1234], ["Se", "3a", 0, 0, 0.6205]], "relaxed_in": "r²SCAN", "starting_structure": "a calculated one, made by putting other elements into a structure from the Materials Project or the Crystallography Open Database and relaxing it with the learned potential PET-OMat"}, "ground_state": {"method": "r²SCAN", "program": "our DFT code", "energy_above_hull_meV_per_atom": 1, "magnetic_order": "none"}, "notes_on_the_results": {"notes": ["VASP then ran HSE06 on three of the defect's structures and on the perfect cell, with the atoms held. Those are the states that were stable in r²SCAN or might become so, and the hybrid hasn't tested any other charge. The valence-band top is the perfect cell's highest level, moved by r²SCAN's step from its k-point to the true top, and the gap of 2.4 eV is HSE06's by our DFT code.", "A carrier is widely spread in the hybrid. In so small a cell its exchange with itself and the size correction then make its level too deep, so that isn't settled. In our tests such acceptors came out 0.15 to 0.35 eV deeper than measured.", "A charge of +1 isn't counted, since its last carriers are probably the band's own, which only so small a cell holds near the defect.", "As the Fermi level rises through the gap, the defect's charge seems to go from +1 to 0, then −1. (+1/0) isn't settled, and came out 0.03 eV above the valence-band top and 2.38 eV below the conduction-band bottom. (0/−1) isn't settled, and came out 0.37 eV above the valence-band top and 2.04 eV below the conduction-band bottom.", "Counting from the valence-band top, the study from r²SCAN's energies, in the same gap, has (0/−1) at 0.23 eV.", "At a charge of −1, it has 3 Zn at 2.39 Å and 1 Al at 2.39 Å, where Se had 1 Al at 2.44 Å and 3 Zn at 2.49 Å. At a charge of 0, with one unpaired electron and 35% of the atoms' spin on three As, it has 3 Zn at 2.38 to 2.41 Å and 1 Al at 2.43 Å, where Se had 1 Al at 2.44 Å and 3 Zn at 2.49 Å. At a charge of +1, it has 3 Zn at 2.38 to 2.44 Å and 1 Al at 2.46 Å, where Se had 1 Al at 2.44 Å and 3 Zn at 2.49 Å.", "At a charge of +1 and 0 a carrier has a wide orbital, which in so small a cell gains up to 0.12 eV too much by exchange with itself, so it may be bound that much less.", "HSE06 often makes so wide a gap too narrow, by a few tenths of an eV or, in the widest, by over 2 eV, so levels may lie further from one edge or both than is given, and one just inside the true gap may be missed."]}, "run_times": {"this_property": ["Our DFT code, r²SCAN single point (4 atoms, 108 k-points): 3 s on 4 vCPUs (AMD EPYC 9R45).", "Our DFT code, HSE06 single point (4 atoms, 108 k-points): 9 s on 16 vCPUs (AMD EPYC).", "Our DFT code, r²SCAN single point with band energies (4 atoms, 196 k-points, bands at 4 k-points): 8 s on 4 vCPUs (AMD EPYC).", "Our DFT code, r²SCAN DFPT Γ-point phonons, permittivity and Born charges with their ground state (4 atoms, 196 k-points, further k-points of its own for the field's response): 57 s on 4 vCPUs (Intel Xeon 6975P-C).", "pydefect, finite-size charge corrections, 9 runs: 2 to 3 s each on 4 vCPUs (AMD EPYC), summing to 21 s.", "Its runs, timed or not, include those on the perfect crystal, and the semilocal search for the defect's structures."]}}